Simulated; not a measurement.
{"formula": "C10H16B2Cl6P2", "space_group": "Cmc2_1", "property": "Bader charges", "method": {"name": "r²SCAN+rVV10, with Bader's analysis of the density", "program": "our DFT code", "known_error": "In our tests on over 100 crystals, our DFT code's and VASP's mean charges of an element differed by 0.01 e in the median, and by about 0.3 e at most, in perchlorates, where our DFT code's match a calculation with all the electrons."}, "notes": ["Sites are numbered by element in the order of the structure's list, and are given only where an element's atoms differ by 0.05 e or more.", "A Bader charge is not an oxidation state: in a salt it's usually smaller, and in an alloy it also counts how the atoms share the space.", "Our own script averages the atoms' charges, and gives any maximum of the density on a bond between two like atoms of a non-metal or metalloid to those atoms.", "The remaining notes are on the crystal's structure and ground state.", "In a crystal of molecules, the gap in r²SCAN+rVV10 was typically 35 to 45% narrower than by G₀W₀ in our tests."], "structure": {"cell": {"a": 10.219, "b": 13.311, "c": 13.655}, "sites": [["C", "8b", 0.0686, 0.1174, 0], ["C", "8b", 0.0681, 0.2543, 0.1144], ["C", "8b", 0.137, 0.1862, 0.0573], ["C", "8b", 0.2208, 0.068, 0.506], ["C", "8b", 0.2225, 0.4179, 0.3585], ["H", "8b", 0.121, 0.3069, 0.1601], ["H", "8b", 0.1453, 0.1068, 0.548], ["H", "8b", 0.1522, 0.3851, 0.4097], ["H", "8b", 0.174, 0.4745, 0.3136], ["H", "8b", 0.2112, 0.4694, 0.0557], ["H", "8b", 0.2431, 0.1864, 0.0587], ["H", "8b", 0.2365, 0.1408, 0.8121], ["H", "8b", 0.2264, 0.3775, 0.9611], ["B", "4a", 0, 0.0303, 0.3487], ["B", "4a", 0, 0.3539, 0.6957], ["P", "8b", 0.148, 0.0236, 0.9263], ["Cl", "4a", 0, 0.0287, 0.7269], ["Cl", "4a", 0, 0.168, 0.3486], ["Cl", "4a", 0, 0.2828, 0.5779], ["Cl", "4a", 0, 0.491, 0.6656], ["Cl", "8b", 0.1491, 0.3231, 0.7668]], "relaxed_in": "r²SCAN+rVV10", "starting_structure": "a measured one from the Crystallography Open Database"}, "values": {"mean_charges_e": {"C": -0.44, "H": 0.09, "B": 1.75, "P": 1.9, "Cl": -0.72}, "charges_of_unlike_sites_e": {"C1": -0.68, "C2": -0.01, "C3": -0.01, "C4": -0.75, "C5": -0.76, "B1": 1.46, "B2": 2.04}, "mean_basin_volumes_Å3": {"C": 12.4, "H": 6.5, "B": 3.4, "P": 9.7, "Cl": 32.2}}, "ground_state": {"method": "r²SCAN+rVV10", "program": "our DFT code", "energy_above_hull_meV_per_atom": 35, "magnetic_order": "none"}, "notes_on_the_results": {"notes": ["The basins leave out 4% of the cell, where the density is under 0.001 electrons per bohr³."]}, "run_times": {"this_property": ["Our DFT code, r²SCAN+rVV10 single point with Bader charges (72 atoms, 48 k-points): 90 s on 16 vCPUs (Intel Xeon)."]}}